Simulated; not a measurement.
{"fragment": "O", "formula": "O", "covered_by": "F*, 12 in the cell, or 11.8 a nm²", "face": "Ru(0001)", "about": "Part of a network of reactions for the thermal atomic layer deposition of Ru on itself. The slab was cut from the crystal at rev-vdW-DF2's lattice (a = 2.711, c = 4.276 Å), and is 6.4 Å thick, with its lowest 50% of atoms held. In rev-vdW-DF2's tests of this slab with Cl, CO and an adatom, a finer k-mesh than the energies' moved an energy of adsorption by up to 0.01 eV (0.5%), a wider cell (where the site was the same) by 0.01 eV (0.6%), and more held layers by 0.07 eV (3.3%), where the percentages are of those energies' mean size.", "method": "Plane-wave PAW DFT in our DFT code. rev-vdW-DF2 made the structures and vibrations, from starts that learned potentials proposed, and r²SCAN+rVV10, optB88-vdW and RPBE are single points on those structures. optB88-vdW is close kin to rev-vdW-DF2, so their agreement shows little. RPBE has no dispersion, so it binds large fragments too weakly, to the slab and to each other. A star marks what is adsorbed. Energies are electronic, with no zero-point energy unless they say so. PET-MAD ran with D3 dispersion. The slab is Ru64, with its lowest 32 atoms held, in a cell of 1.02 nm² by 22.5 Å, with a dipole correction. Its k-mesh is 2×2 shifted for structures and 3×3 shifted for energies, which are extrapolated from a Gaussian smearing of 0.2 eV. Each energy had a search for lower electronic states. rev-vdW-DF2's also tested for a magnet, and the other methods have spin only where it found one. In a bond or a structure the slab's atoms are marked (s) and the layer's (l), and z is from the slab's highest atom under the layer alone. Atoms count as bonded within 1.22 times the sum of their covalent radii plus 0.1 Å, and hollows of different stacking aren't told apart. Wavenumbers are with the slab held still, so by the reduced mass the stretch of a bond to one of its atoms is too low, by up to about half where that atom is much the lighter. The layer is held still too, so the stretch of a heavy atom's bond to one of its light atoms can be several times too low. The layer's copies are spectators, and whatever the equation names is added to them. Every structure has that same count, which stay whole on the slab but are arranged anew, and its energy is taken against the layer alone, as its own search arranged it, which needn't be the lowest way. What is added can squeeze the spectators into the rest of a small cell, which can cost more than on a wide face at this coverage. Only a metal atom that is added, bare or in a complex, may bond to spectators, and not if one of its ligands is their like. Any other bond to one counts as another species, and so as another step. Whether such a layer would form, or last at a process's temperature, isn't tested here.", "the_layer_alone_in_rev-vdW-DF2": {"copies_by_their_bonds": {"F to 3 Ru": 8, "F to 1 Ru": 4}}, "known_errors": ["Against 9 binding energies of H, O and small molecules on Ru, Rh and Ir, derived from measurements, the mean absolute error was 0.33 eV (29% of the mean size) in rev-vdW-DF2, 0.49 (43%) in r²SCAN+rVV10, 0.33 (29%) in optB88-vdW and 0.29 (25%) in RPBE. In rev-vdW-DF2, all of them were too strong. RPBE's error is mostly that of NH₃ and two alkanes, which it binds too weakly or not at all. In rev-vdW-DF2, 7 differences between them of over 0.2 eV (0.61 on average) were 25% off, and 100% had the right sign. So rev-vdW-DF2 missed our pass mark (0.2 eV and 25%, with differences under 50% off and 85% right in sign). Trends between faces are barely tested. No measured case had a halogen, a precursor or a large ligand, or was on Mo or a compound.", "That check is of clean faces. Among spectators only two values were checked, water's binding among O on Ru and CO's barrier to burning among O on Rh (with 0.44 of a layer, against the measured 0.5), and the mean absolute error was 0.18 eV (20% of the mean size) in rev-vdW-DF2, 0.33 (37%) in r²SCAN+rVV10, 0.18 (21%) in optB88-vdW and 0.27 (30%) in RPBE. These are too few for a pass.", "A lower arrangement may exist. A fragment that is no step's reactant has seldom had such a start.", "Of 161 random states and tops on covered faces, a search twice as long from another seed found one lower by over 0.1 eV for 29 (18%), by 1.12 eV at most, and only a higher one for 25. It found one for 1 of the 2 that had none.", "In 14 random cases with no spin in the narrower cells, VASP's r²SCAN+rVV10 gave the saddles' heights over their two ends within 0.008 eV of this program's on average (1.0% of their mean size), and 0.04 eV at worst."], "search": "The learned potential PET-MAD relaxed 72 starts, and then 32 changes to the lowest. Some were set aside, as it bonded to a spectator (12 starts). Another learned potential relaxed the lowest again. DFT relaxed 3 of the proposed structures.", "reaction": "H2O(g) → O* + H2(g)", "its_energy_eV": {"covered": {"rev-vdW-DF2": 0.49, "r²SCAN+rVV10": 0.47, "optB88-vdW": 0.45, "RPBE": 1.11, "range": "0.66 eV, 105% of their mean size (0.04 eV without RPBE)", "signs": "agree"}, "clean": {"rev-vdW-DF2": -0.63, "r²SCAN+rVV10": -0.72, "optB88-vdW": -0.68, "RPBE": -0.18}}, "rise_from_the_clean_face_eV": {"rev-vdW-DF2": 1.13, "r²SCAN+rVV10": 1.19, "optB88-vdW": 1.14, "RPBE": 1.29, "range": "0.16 eV, 13% of their mean size (0.06 eV without RPBE)", "signs": "agree"}, "in_rev-vdW-DF2": {"bonded": "O to 3 Ru", "bonded_on_the_clean_face": "O to 3 Ru", "bonds_to_the_slab_Å": {"O1–Ru(s)": [1.96, 1.97, 1.98]}, "bader_charge_e": -0.78, "work_function_eV": {"the_layer_alone": 7.5, "with_it": 7.64}, "wavenumbers_cm-1": "435 447 511", "to_the_nearest_spectators_Å": ["O1–F(l) 2.92", "O1–F(l) 2.93", "O1–F(l) 2.97"], "structure_Å": "O1 0.00 0.00 1.06; Ru(s) -1.44 -0.85 0.00; Ru(s) -0.01 1.65 -0.01; Ru(s) 1.43 -0.85 0.00; F(l) -1.52 2.44 1.59; F(l) 1.54 2.44 1.59; F(l) 2.38 -1.68 1.67"}, "run_times": ["a search for a fragment's layers with the learned potential PET-MAD (88 atoms): 1,569 s on 16 vCPUs (AMD EPYC).", "anneals by molecular dynamics, and relaxations with a learned potential, and not DFT (76 atoms): 120 s on one shared H100.", "relaxations with a learned potential, and not DFT, 2 runs (76 to 77 atoms): 2 to 3 s each on one shared H100.", "rev-vdW-DF2 relaxation of a slab in our DFT code, 7 runs (76 to 77 atoms): 44 to 209 s each on 16 vCPUs (AMD EPYC, Intel Xeon).", "rev-vdW-DF2 single point on a slab in our DFT code, with a search for lower electronic states, 3 runs (76 to 77 atoms): 32 to 841 s each on 16 vCPUs (AMD EPYC, Intel Xeon).", "a search for a fragment's poses with the learned potential PET-MAD (65 atoms): 27 s on 16 vCPUs (AMD EPYC).", "a search for a fragment's poses among spectators with the learned potential PET-MAD (77 atoms): 197 s on 16 vCPUs (Intel Xeon).", "r²SCAN+rVV10 single point on a slab in our DFT code, with a search for lower electronic states, 2 runs (76 to 77 atoms): 122 to 195 s each on 16 vCPUs (AMD EPYC, Intel Xeon).", "optB88-vdW single point on a slab in our DFT code, with a search for lower electronic states, 2 runs (76 to 77 atoms): 39 to 44 s each on 16 vCPUs (AMD EPYC).", "RPBE single point on a slab in our DFT code, with a search for lower electronic states, 2 runs (76 to 77 atoms): 35 to 69 s each on 16 vCPUs (AMD EPYC, Intel Xeon).", "rev-vdW-DF2 force constants of an adsorbate by finite differences in our DFT code (77 atoms): 244 s on 16 vCPUs (AMD EPYC)."]}